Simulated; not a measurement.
{"material": "ZrRu on Ge(111)", "family": "metallic compounds on silicon and germanium", "design": {"semiconductor": "Ge", "face": "(111)", "contact": "ZrRu"}, "name": "ZrRu on Ge(111)", "semiconductor": "Ge", "semiconductor_face": "(111)", "contact": "ZrRu", "contact_structure": "relaxed from COD 1539013", "contact_space_group": "Pm-3m", "spin": "none, so any magnetic order is left out", "terminating_element": null, "segregated_element": null, "method": "Periodic cells of alternating semiconductor and contact, each with two interfaces and its own orientation of the contact, which takes the strain. The learned potential PET-MAD chose each cell's endings and arrangement. Our DFT code then relaxed all but the semiconductor's middle in r²SCAN (PAW, 480 eV). A barrier joins r²SCAN's Fermi level to the bulk's HSE06 band edges through the electrostatic potential in that middle, with spin–orbit coupling in the valence edge. It and the interface energy are means of the cell's two interfaces. The interface energy is against the bulk semiconductor and the strained contact, whose strain energy is the learned potential's, at the chemical potentials given, which are in the middle of any range that is left free, and against the pure element for any added atoms. That with no reservoir has each cell at the potentials that favour it least, of those that the two crystals allow. A relaxation has settled once its forces are under 0.12 eV/Å and the next step promises under 0.03 eV, or once they are under 0.35 eV/Å and two steps have gained under 0.03 eV.", "check_against_measurements": {"summary": "This method failed its comparison with measurements on such contacts. Against published barriers of 12 compound contacts on Si and Ge, half of them sputtered nitrides and most with one reading, it was 0.30 eV off (root mean square). The difference between two contacts was 0.36 eV off, which is worse than the 0.26 eV of predicting none, and had the right sign in only 7 of 18 pairs that differ by 0.2 eV or more. Three of the nitrides, including the worst miss, had an amorphous layer at the interface, which the calculation lacks, but it fails without them too. SiGe and interface energies are unchecked. So these values are this method's, and aren't known to be a real contact's.", "properties": {}}, "known_limit": "In the comparison with measurements, six of the seven contacts on Ge whose electron barriers were calculated under 0.35 eV measure 0.49 to 0.60 eV. So a low calculated electron barrier on Ge, or a high one for holes, is probably not a real contact's.", "notes": ["every interface is clean and at 0 K; the search lets the outer 3 to 4 Å of each crystal mix, which for a reactive metal can take up most or all of the contact, as that may be only 11 Å thick", "the search is short and can miss the lowest arrangement, and the barriers have no image lowering or band bending", "the k-mesh is shifted to leave out the zone's centre, so states at a band's very edge aren't sampled; a negative barrier means that the Fermi level lies in the band, and its size is rough", "VASP supplied the band edges' small steps from the k-mesh to the true extrema, and the spin–orbit shift"], "caution": "Some of these results are doubtful; see the notes after them.", "electron_barrier_eV": 0.45, "hole_barrier_eV": 0.21, "hse06_band_gap_eV": 0.65, "interface_energy_J_per_m2": 0.55, "interface_energy_with_no_reservoir_J_per_m2": 1.07, "values_are": "means over the cells", "cells_without_a_result": 0, "barrier_standard_error_eV": 0.36, "barrier_standard_error_is": "from the difference between a cell's two interfaces", "chemical_potentials_against_the_elements_eV": {"Ge": 0.0, "Zr": -0.73, "Ru": -0.73}, "cells": [{"contact_face": "(111)", "contact_strains_percent": [0.5, 0.5], "area_angstrom2": 55.8, "formula": "Ge54Ru19Zr24", "electron_barrier_eV": 0.45, "hole_barrier_eV": 0.21, "interface_energy_J_per_m2": 0.55, "rough_electron_barriers_at_the_semiconductors_upper_and_lower_faces_from_the_field_in_its_middle_eV": [0.81, 0.08], "depth_of_the_deepest_atom_whose_bonding_differs_from_the_bulks_angstrom": 4.1, "k_mesh": [4, 4, 1], "largest_force_eV_per_angstrom": 0.095, "relaxation_settled": true, "thickest_mixed_layer_angstrom": 2.1, "contact_atoms": 43, "contact_atoms_over_3.6_angstrom_from_the_semiconductors": 23, "structure_from_the_learned_potential": {"lattice_angstrom": [[8.027, 0.0, 0.0], [-4.013, 6.951, 0.0], [0.788, -3.052, 35.411]], "species": ["Zr", "Zr", "Zr", "Ru", "Ru", "Ru", "Zr", "Zr", "Zr", "Ru", "Ge", "Ge", "Ge", "Zr", "Ge", "Ge", "Ge", "Ge", "Ge", "Ge", "Ge", "Ge", "Ge", "Ge", "Ge", "Ge", "Ge", "Ge", "Ge", "Ge", "Ge", "Ge", "Ge", "Ge", "Ge", "Ge", "Ge", "Ge", "Ge", "Ge", "Ge", "Ge", "Ge", "Ge", "Ge", "Ge", "Ge", "Ge", "Ge", "Ge", "Ge", "Ge", "Ge", "Ge", "Ge", "Ge", "Ge", "Ge", "Ge", "Ge", "Ge", "Ge", "Zr", "Zr", "Zr", "Ge", "Ge", "Zr", "Zr", "Ge", "Ru", "Ru", "Ru", "Zr", "Zr", "Zr", "Ru", "Ru", "Ru", "Zr", "Zr", "Zr", "Ru", "Ru", "Ru", "Zr", "Zr", "Zr", "Ru", "Ru", "Ru", "Zr", "Zr", "Zr", "Ru", "Ru", "Ru"], "cartesian_positions_angstrom": [[0.021, 2.308, -14.086], [4.034, -0.011, -14.044], [4.034, 4.625, -13.954], [2.661, 6.892, -13.142], [-1.342, 4.676, -13.138], [2.754, 2.303, -13.138], [1.261, 0.217, -11.978], [1.213, 4.426, -11.973], [5.617, 2.28, -11.979], [4.038, -0.012, -11.336], [2.439, 6.775, -10.732], [-1.336, 4.944, -10.729], [2.983, 2.162, -10.73], [4.032, 4.622, -10.637], [0.006, 6.954, -8.768], [6.029, 3.42, -8.713], [1.965, 3.509, -8.727], [0.055, 0.025, -8.714], [-0.045, 4.661, -7.792], [2.06, 1.202, -7.797], [6.032, 1.099, -7.792], [4.019, 4.632, -7.783], [2.007, 1.158, -5.325], [0.0, 4.634, -5.325], [6.02, 1.158, -5.325], [4.013, 4.634, -5.325], [4.013, 2.317, -4.506], [2.007, 5.793, -4.506], [0.0, 2.317, -4.506], [-2.007, 5.793, -4.506], [4.013, 2.317, -2.048], [2.007, 5.793, -2.048], [0.0, 2.317, -2.048], [-2.007, 5.793, -2.048], [-2.007, 3.476, -1.229], [-4.013, 6.951, -1.229], [2.007, 3.476, -1.229], [0.0, 6.951, -1.229], [6.02, 3.476, 1.229], [4.013, 6.951, 1.229], [2.007, 3.476, 1.229], [0.0, 6.951, 1.229], [0.0, 4.634, 2.048], [2.007, 1.158, 2.048], [4.013, 4.634, 2.048], [6.02, 1.158, 2.048], [0.0, 4.634, 4.506], [2.007, 1.158, 4.506], [4.013, 4.634, 4.506], [6.02, 1.158, 4.506], [2.007, 5.793, 5.325], [4.013, 2.317, 5.325], [-2.007, 5.793, 5.325], [0.0, 2.317, 5.325], [-1.297, 6.183, 7.806], [3.974, 2.047, 7.789], [-0.216, 2.185, 7.793], [1.347, 5.732, 7.696], [-2.078, 3.744, 8.261], [1.954, 3.386, 8.359], [3.384, 6.82, 8.652], [-0.231, 6.713, 10.695], [0.07, 3.881, 10.398], [-2.756, 5.596, 10.298], [5.199, 2.124, 10.448], [2.919, 3.872, 10.71], [-0.183, 1.065, 10.852], [2.13, 6.18, 11.969], [2.197, 1.552, 12.009], [-1.912, 3.903, 12.37], [0.887, 3.873, 13.02], [-3.249, 6.235, 13.031], [4.794, 1.524, 13.085], [3.551, 3.89, 13.793], [-0.577, 1.632, 13.757], [-0.562, 6.122, 13.744], [2.142, 6.198, 14.788], [2.137, 1.554, 14.796], [-1.867, 3.888, 14.858], [4.803, 1.534, 15.747], [0.83, 3.884, 15.738], [-3.217, 6.232, 15.733], [-0.534, 6.193, 16.672], [-0.54, 1.573, 16.668], [3.486, 3.881, 16.67], [-1.869, 3.891, 17.64], [2.15, 6.2, 17.62], [2.139, 1.564, 17.62], [4.817, 1.564, 18.588], [0.809, 3.884, 18.572], [-3.21, 6.206, 18.57], [-0.508, 6.22, 19.506], [-0.55, 1.578, 19.507], [3.482, 3.864, 19.505], [-1.884, 3.905, 20.5], [2.168, 6.206, 20.497], [2.137, 1.548, 20.496]]}, "structure_relaxed_in_r2scan": {"lattice_angstrom": [[8.027, 0.0, 0.0], [-4.013, 6.951, 0.0], [0.783, -3.072, 35.395]], "species": ["Zr", "Zr", "Zr", "Ru", "Ru", "Ru", "Zr", "Zr", "Zr", "Ru", "Ge", "Ge", "Ge", "Zr", "Ge", "Ge", "Ge", "Ge", "Ge", "Ge", "Ge", "Ge", "Ge", "Ge", "Ge", "Ge", "Ge", "Ge", "Ge", "Ge", "Ge", "Ge", "Ge", "Ge", "Ge", "Ge", "Ge", "Ge", "Ge", "Ge", "Ge", "Ge", "Ge", "Ge", "Ge", "Ge", "Ge", "Ge", "Ge", "Ge", "Ge", "Ge", "Ge", "Ge", "Ge", "Ge", "Ge", "Ge", "Ge", "Ge", "Ge", "Ge", "Zr", "Zr", "Zr", "Ge", "Ge", "Zr", "Zr", "Ge", "Ru", "Ru", "Ru", "Zr", "Zr", "Zr", "Ru", "Ru", "Ru", "Zr", "Zr", "Zr", "Ru", "Ru", "Ru", "Zr", "Zr", "Zr", "Ru", "Ru", "Ru", "Zr", "Zr", "Zr", "Ru", "Ru", "Ru"], "cartesian_positions_angstrom": [[0.021, 2.306, -14.062], [4.025, -0.013, -14.074], [4.027, 4.619, -13.965], [2.679, 6.892, -13.165], [-1.358, 4.644, -13.163], [2.73, 2.316, -13.155], [1.268, 0.16, -11.97], [1.229, 4.462, -11.987], [5.559, 2.272, -11.991], [4.036, -0.03, -11.335], [2.422, 6.779, -10.749], [-1.318, 4.909, -10.747], [2.953, 2.13, -10.741], [4.022, 4.619, -10.56], [0.007, 6.946, -8.76], [6.038, 3.406, -8.729], [1.984, 3.533, -8.733], [0.08, 0.012, -8.722], [-0.047, 4.665, -7.79], [2.075, 1.21, -7.8], [6.036, 1.075, -7.8], [4.038, 4.638, -7.762], [2.007, 1.158, -5.325], [0.0, 4.634, -5.325], [6.02, 1.158, -5.325], [4.013, 4.634, -5.325], [4.013, 2.317, -4.506], [2.007, 5.793, -4.506], [0.0, 2.317, -4.506], [-2.007, 5.793, -4.506], [4.013, 2.317, -2.048], [2.007, 5.793, -2.048], [0.0, 2.317, -2.048], [-2.007, 5.793, -2.048], [-2.007, 3.476, -1.229], [-4.013, 6.951, -1.229], [2.007, 3.476, -1.229], [0.0, 6.951, -1.229], [6.02, 3.476, 1.229], [4.013, 6.951, 1.229], [2.007, 3.476, 1.229], [0.0, 6.951, 1.229], [0.0, 4.634, 2.048], [2.007, 1.158, 2.048], [4.013, 4.634, 2.048], [6.02, 1.158, 2.048], [0.0, 4.634, 4.506], [2.007, 1.158, 4.506], [4.013, 4.634, 4.506], [6.02, 1.158, 4.506], [2.007, 5.793, 5.325], [4.013, 2.317, 5.325], [-2.007, 5.793, 5.325], [0.0, 2.317, 5.325], [-1.387, 6.149, 7.799], [3.984, 2.06, 7.78], [-0.216, 2.165, 7.801], [1.286, 5.768, 7.72], [-2.088, 3.735, 8.284], [1.972, 3.382, 8.342], [3.363, 6.789, 8.658], [-0.261, 6.728, 10.618], [0.04, 3.933, 10.296], [-2.758, 5.633, 10.273], [5.201, 2.123, 10.465], [2.896, 3.9, 10.737], [-0.201, 1.119, 10.849], [2.109, 6.213, 12.006], [2.203, 1.541, 12.013], [-1.874, 3.94, 12.372], [0.863, 3.915, 12.992], [-3.226, 6.238, 13.04], [4.821, 1.564, 13.1], [3.552, 3.896, 13.804], [-0.563, 1.65, 13.795], [-0.559, 6.144, 13.828], [2.146, 6.213, 14.832], [2.152, 1.578, 14.838], [-1.861, 3.897, 14.911], [4.808, 1.551, 15.773], [0.849, 3.887, 15.756], [-3.231, 6.245, 15.749], [-0.534, 6.194, 16.702], [-0.537, 1.589, 16.692], [3.499, 3.892, 16.694], [-1.867, 3.89, 17.643], [2.142, 6.203, 17.621], [2.143, 1.557, 17.624], [4.817, 1.559, 18.597], [0.808, 3.881, 18.572], [-3.212, 6.202, 18.571], [-0.531, 6.208, 19.483], [-0.549, 1.555, 19.482], [3.485, 3.868, 19.481], [-1.886, 3.885, 20.478], [2.151, 6.178, 20.477], [2.124, 1.533, 20.477]]}}], "notes_on_the_results": {"notes": ["at electron barriers under 0.28 eV the Fermi level is inside r²SCAN's own conduction band, whose electrons may hold the barrier up", "at hole barriers under 0.02 eV the Fermi level is inside r²SCAN's own valence band, whose holes may hold the barrier up", "in its cell the two crystals have mixed, so the interface isn't abrupt: the barrier there is that of the mixed layer found, and not of the contact's own crystal and face, and the interface energy includes the heat of that reaction, as far as this thin cell and short search let it go", "the search could add or remove atoms at the chemical potentials given, as if from a reservoir, and the interface energy includes what that gained; had the two crystals been their only source, with pure elements left over, the same cells would give 1.07 J/m², or less if those elements reacted in turn"]}, "run_times": ["structure search with the learned potential PET-MAD, 2 runs (97 to 130 atoms): 428 to 617 s each on 16 vCPUs (AMD EPYC).", "r²SCAN relaxation in our DFT code (97 atoms): 60 s on 16 vCPUs (AMD EPYC).", "r²SCAN single point in our DFT code (97 atoms): 397 s on 16 vCPUs (AMD EPYC)."]}